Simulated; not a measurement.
{"formula": "Bi12SiO20", "space_group": "I23", "property": "self-trapping of a carrier as a small polaron", "of": {"carrier": "hole"}, "method": {"name": "r²SCAN supercell at one k-point, searched from several distortions in PBEsol, with the carrier's self-interaction avoided by taking its energy from an orbital of the distorted, neutral cell and its forces from a run with a twentieth of it, and corrected for the cell's size", "program": "VASP 6.6.1, with our DFT code for the permittivities, and pydefect 0.10.1 for the correction", "known_error": "In 34 cases in oxides and halides, of which only three were free holes, it agreed with measurement on whether a carrier traps itself."}, "notes": ["The values leave out spin–orbit coupling.", "The remaining notes are on the crystal's structure and ground state.", "With spin–orbit coupling a gap in r²SCAN is usually too narrow, so it needn't be nearer the real one than the gap without."], "caution": "Some of these results are doubtful; see the notes after them.", "values": {"trapping_energy_eV": null}, "structure": {"cell": {"a": 10.147}, "sites": [["Bi", "24f", 0.0162, 0.1759, 0.3178], ["Si", "2a", 0, 0, 0], ["O", "8c", 0.1972, 0.1972, 0.1972], ["O", "8c", 0.4061, 0.4061, 0.4061], ["O", "24f", 0.0136, 0.3667, 0.7503]], "relaxed_in": "r²SCAN", "starting_structure": "a measured one from the Crystallography Open Database"}, "ground_state": {"method": "r²SCAN", "program": "our DFT code", "energy_above_hull_meV_per_atom": 0, "magnetic_order": "none"}, "notes_on_the_results": {"notes": ["The supercell has 66 atoms, and its images lie 10.1 Å apart. In that cell, at one mean-value k-point, away from Γ, VASP relaxed six starting distortions with PBEsol, and then with r²SCAN the two lowest that stayed localised. In r²SCAN, at that k-point, the undistorted cell's highest filled orbital is 79% on O and 21% on Bi, counting only what lies within spheres about the atoms. The hole's level is the energy of the highest filled orbital of the distorted, neutral cell.", "The numbers below aren't settled, and the hole may not be trapped at all, since it is spread over many atoms, and bound only by the correction for the cell's size.", "The hole traps itself, and gains 0.21 eV over a free one at the valence-band top. Its level lies 0.80 eV above that edge, and the distortion costs 0.59 eV of that.", "24% of its orbital is on one O, with 18% on one Bi and 19% in all on two more O, up to 4.6 Å away. The first O's bond to Si, of 1.65 Å, lengthens by 0.02 Å, and its 3 bonds to Bi, of 2.66 Å, change by between −0.22 and +0.30 Å. The O moves 0.27 Å relative to those neighbours.", "These energies already include pydefect's correction for the cell's small size, mostly for the ions' polarisation beyond it. It lowers the hole's energy by 0.27 eV and deepens its level by 0.53 eV, but those parts depend on the supercell, and only the totals belong to the crystal. The correction uses a high-frequency permittivity of 5.6, and a static permittivity of 42.", "Other starting structures left the hole on a pair of O that were 2.70 Å apart, 0.04 eV higher (too little to tell which is truly lower).", "Hopping barrier: not settled, since the carrier's equivalent sites lie too far apart for this cell.", "The remaining notes are on the crystal's structure and ground state.", "The ground state's band edges weren't searched for again with spin–orbit coupling, so its gap with that may be too wide.", "Without spin–orbit coupling, a wide gap in r²SCAN of an oxide of Bi is typically within about 10% of the measured edge of absorption."]}, "run_times": {"this_property": ["Our DFT code, r²SCAN single point (33 atoms, 5×5×5 k-mesh): 23 s on 16 vCPUs (AMD EPYC).", "Our DFT code, r²SCAN DFPT Γ-point phonons, permittivity and Born charges with their ground state (33 atoms, 3×3×3 k-mesh, further k-points of its own for the field's response): 2.7 min on 16 vCPUs (AMD EPYC).", "pydefect, finite-size charge corrections, 8 runs: 2 to 5 s each on 4 vCPUs (Intel Xeon), summing to 29 s."]}}